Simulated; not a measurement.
{"formula": "YPtGe", "space_group": "P-6m2", "property": "optical response and colour of a metal", "method": {"name": "r²SCAN", "program": "dft", "known_error": "In our tests on 21 metals, its reflectance near 633 nm missed the measured one by 4 percentage points in the median, but by 19 to 28 in copper, TiN and AuAl₂, and in an earlier test by 38 in VN."}, "notes": ["The spectrum is that of independent particles, without local fields or spin–orbit coupling. The free electrons' damping isn't calculated, but taken as 0.1 eV. The transitions between bands are smeared by 0.1 eV, and their lifetimes, which would smooth peaks and dips, are left out.", "A reflectance is a flat surface's at normal incidence, and the colour is that of its mirror reflection in daylight. They and ε are means over polarisations. The film is free-standing and has that mean ε, and the sunlight is AM1.5G. The sphere is far smaller than the wavelength, and a value for a range is a mean over photon energy. The dip is the lowest clear local minimum from 390 to 750 nm, and its place is only rough.", "The lowest plasmon is taken as the first energy at which ε₁ rises through zero with an ε₂ under 2, or under 5 if that zero is sharp. The strongest peak of energy loss can lie far higher. Over 8 eV ε₁ often grazes zero, so the plasmon can be many eV wide, and another zero could have counted. Its energy hasn't been tested against measurement."], "caution": "The crystal's structure or ground state is in some doubt; see the notes after the results.", "values": {"unscreened_plasma_energy_of_free_electrons_eV": 4.81, "least_unscreened_plasma_energy_over_polarisations_eV": 4.18, "polarisation_of_plasmon_and_onset": "along c", "lowest_plasmon_eV": 13.26, "interband_onset_eV": null, "reflectance_percent": {"450 nm": 39, "550 nm": 52, "633 nm": 53, "650 nm": 54}, "permittivity_at_633_nm": {"ε1": -0.7, "ε2": 18}, "dip_in_reflectance": {"wavelength_nm": 400, "reflectance_percent": 32}, "interband_ε2": {"0.5 eV": 17, "0.75 eV": 17, "1 eV": 17, "1.25 eV": 13, "1.5 eV": 16, "2 eV": 17, "3 eV": 6.8, "5 eV": 8.7}, "plasmonic_quality_−ε1/ε2_at_633_nm": 0.04, "colour_CIELAB": {"L*": 77, "a*": -6, "b*": 13, "C*": 14}, "sunlight_absorbed_by_an_opaque_piece_percent": 47, "daylight_through_a_10_nm_film_percent": 29, "width_of_hyperbolic_range_eV": 0.0, "absorption_of_a_small_sphere_in_water_um2_per_um3": {"400 to 700 nm": 21, "700 to 1350 nm": 7.2}, "mean_interband_ε2_from_800_to_2500_nm": 16}, "structure": {"cell": {"a": 4.364, "c": 3.615}, "sites": [["Y", "1a", 0, 0, 0], ["Pt", "1d", "1/3", "2/3", 0.5], ["Ge", "1f", "2/3", "1/3", 0.5]], "relaxed_in": "r²SCAN", "starting_structure": "a calculated one from the Materials Project"}, "ground_state": {"method": "r²SCAN", "program": "dft", "energy_above_hull_meV_per_atom": 49, "magnetic_order": "none"}, "notes_on_the_results": {"notes": ["The free electrons' plasma energy is 4.81 eV (4.2 across c and 5.9 along c). The plasmon is given for light polarised along c, where the crystal conducts best. That polarisation's ε₁ first rises through zero at 1.36 eV, but with an ε₂ of 11 that is too damped to count as a plasmon. The lowest zero that is sharp, or has little loss, is the plasmon at 13.26 eV.", "Up to 8 eV, the mean ε₂ of the transitions between bands has local peaks of 21 at 1.8 eV and 12 at 4.2 eV. For light polarised along c, the ε₂ of the transitions between bands is already over 1 at 0.3 eV, the lowest energy that is looked at, so no onset is given. A clear window, in which it stays under 1 just above the plasmon, is looked for only where the plasmon lies under 5 eV.", "Between 0.5 and 5 eV, a small sphere of it in water absorbs with its most prominent peak at 2.84 eV, where its cross-section for each volume is 31 μm² per μm³ and ε is −3.0 + 5.5i for the polarisation that absorbs most. By 5 eV that cross-section has risen further, to 50. The sphere's plasmon needs ε₁ near −3.5 and a small ε₂.", "From 6.07 eV to 6.91 eV, ε₁ is negative for one polarisation and positive for another, and that is the widest of several such stretches. But to count as hyperbolic it has to be larger in size than ε₂ in both, and no such range is 0.05 eV wide. Within that stretch it comes nearest at 6.40 eV, where ε is −2.1 + 7.0i across c and 0.49 + 5.0i along c.", "The remaining notes are on the crystal's structure and ground state.", "The crystal lies 49 meV per atom above another structure of this formula, one built by analogy with a form of SmPtGe, in space group Pmmn.", "Another structure of this formula, one from the Materials Project in space group Pnma, lies 45 meV per atom below the crystal."]}, "run_times": {"this_property": ["r²SCAN single point with independent-particle optics (3 atoms, 1,200 k-points, 51 bands, k·p interpolation between the k-points): 43 s on 4 vCPUs (Intel Xeon)."]}}